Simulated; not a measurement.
{"formula": "Ca3B6O11(OH)2", "space_group": "P-1", "property": "relaxed structure and formation energy", "method": {"name": "r²SCAN", "program": "dft", "known_error": "On oxides and halides in our tests, it missed measured formation enthalpies by 0.07 eV per atom and volumes by 1% on average. Its competing phases and elements may have used any of our builds. Put on one zero, their energies agreed within 0.13 meV per atom in nine of ten, but about one magnetic run in fifty ended in another state."}, "notes": ["A learned potential took the relaxation's first steps, and DFT finished it. No distortion of lower symmetry was looked for, except any that an order of spins or orbitals brings, so the crystal may be unstable against one.", "The hull is built from a list of measured and predicted phases of these elements, in the same method. Most of those were relaxed by a learned potential and then loosely by DFT, which in a few left the potential's cell as it was.", "A label such as Ca1 counts that element's sites, in the structure's order.", "The formation energy is relative to fcc Ca, H₂ molecules, α-rhombohedral B and O₂ molecules.", "Our list of phases has no other structure of this formula, so none was compared.", "The gap in r²SCAN is typically 20 to 30% too narrow, by our tests."], "values": {"formation_energy_eV_per_atom": -2.703, "energy_above_hull_meV_per_atom": 0, "cohesive_energy_eV_per_atom": 6.24, "band_gap_eV": 6.18, "gap_is_direct": false, "least_direct_gap_eV": 6.19, "density_g_per_cm3": 2.89, "volume_Å3_per_atom": 9.45, "magnetic_order": "none", "dimensions_of_bonding": 3, "is_polar": false, "nearest_neighbours_Å": {"H–O": 0.97, "B–O": 1.34, "Ca–O": 2.28}, "neighbours": {"Ca1, Ca2 and Ca3": "8 O at 2.28 to 2.75 Å [more O from 3.28 Å]", "H1": "1 O at 0.99 Å, facing 1 O at 1.72 Å (O–H···O 170°)", "H2": "1 O at 0.97 Å, facing 1 O at 1.89 Å (O–H···O 172°)", "B1, B4, B5 and B6": "4 O at 1.42 to 1.52 Å", "B2 and B3": "3 O at 1.34 to 1.41 Å", "O1 and O2": "1 H at 0.97 to 0.99 Å, 1 B at 1.47 to 1.50 Å and 2 Ca at 2.40 to 2.58 Å", "O3": "1 B at 1.34 Å and 3 Ca (1 at 2.39, 1 at 2.44 and 1 at 2.48 Å)", "O4": "1 B at 1.34 Å and 2 Ca at 2.42 and 2.44 Å", "O5, O6, O7, O8 and O12": "2 B at 1.40 to 1.52 Å (118 to 122° apart) and 2 Ca at 2.38 to 2.67 Å", "O9": "2 B at 1.39 and 1.51 Å (122° apart) and 2 Ca at 2.50 and 2.75 Å", "O10, O11 and O13": "2 B at 1.42 to 1.46 Å (117 to 121° apart) and 1 Ca at 2.28 to 2.34 Å"}, "shortest_distances_of_other_pairs_Å": {"Ca–B": 2.76, "Ca–Ca": 3.43}, "lowest_mixture_of_other_formulas": [{"formula": "CaB2O4", "space_group": "Pccn", "share_of_atoms": 0.583, "formation_energy_eV_per_atom": -2.935, "structure_is_from": "the Materials Project"}, {"formula": "CaB3O4(OH)3", "space_group": "P2_1/c", "share_of_atoms": 0.292, "formation_energy_eV_per_atom": -2.289, "structure_is_from": "the Materials Project"}, {"formula": "CaBO2(OH)", "space_group": "P2_1/c", "share_of_atoms": 0.125, "formation_energy_eV_per_atom": -2.575, "structure_is_from": "the Materials Project"}], "energy_above_that_mixture_meV_per_atom": -1}, "structure": {"cell": {"a": 6.469, "b": 6.469, "c": 10.91, "alpha": 94.73, "beta": 91.57, "gamma": 94.19}, "sites": [["Ca", "2i", 0.1179, 0.4192, 0.2346], ["Ca", "2i", 0.2251, 0.8791, 0.9771], ["Ca", "2i", 0.2636, 0.1744, 0.5246], ["H", "2i", 0.1399, 0.7432, 0.4058], ["H", "2i", 0.1677, 0.017, 0.7522], ["B", "2i", 0.1436, 0.9562, 0.2715], ["B", "2i", 0.2644, 0.3179, 0.9484], ["B", "2i", 0.2783, 0.6032, 0.5614], ["B", "2i", 0.3588, 0.5583, 0.7836], ["B", "2i", 0.4531, 0.7579, 0.1987], ["B", "2i", 0.4845, 0.8845, 0.6991], ["O", "2i", 0.0388, 0.9596, 0.7841], ["O", "2i", 0.0726, 0.8702, 0.3883], ["O", "2i", 0.1334, 0.2412, 0.0296], ["O", "2i", 0.2179, 0.5108, 0.4509], ["O", "2i", 0.226, 0.4918, 0.8854], ["O", "2i", 0.2298, 0.5016, 0.6663], ["O", "2i", 0.2322, 0.8023, 0.1866], ["O", "2i", 0.2908, 0.1343, 0.3058], ["O", "2i", 0.3932, 0.795, 0.5758], ["O", "2i", 0.3976, 0.7805, 0.7997], ["O", "2i", 0.4373, 0.1025, 0.7051], ["O", "2i", 0.4415, 0.2096, 0.9214], ["O", "2i", 0.4538, 0.5437, 0.2204]], "relaxed_in": "r²SCAN", "before_relaxation": {"source": "a guess, made by putting other elements into another crystal's structure, and relaxing or resizing it with learned potentials", "space_group": "P-1", "cell": {"a": 6.486, "b": 6.487, "c": 10.956, "alpha": 94.56, "beta": 91.54, "gamma": 93.91}, "sites": [["Ca", "2i", 0.119, 0.4188, 0.2349], ["Ca", "2i", 0.2244, 0.8777, 0.977], ["Ca", "2i", 0.2649, 0.1772, 0.5252], ["H", "2i", 0.1428, 0.746, 0.4047], ["H", "2i", 0.1664, 0.0098, 0.7521], ["B", "2i", 0.1438, 0.9579, 0.271], ["B", "2i", 0.2652, 0.3182, 0.9485], ["B", "2i", 0.2791, 0.6049, 0.5624], ["B", "2i", 0.3586, 0.5587, 0.7838], ["B", "2i", 0.4542, 0.7589, 0.1986], ["B", "2i", 0.4839, 0.885, 0.6993], ["O", "2i", 0.0373, 0.9562, 0.7848], ["O", "2i", 0.0709, 0.8694, 0.3863], ["O", "2i", 0.1349, 0.2415, 0.0297], ["O", "2i", 0.2228, 0.5113, 0.4523], ["O", "2i", 0.2271, 0.4925, 0.886], ["O", "2i", 0.2282, 0.5046, 0.6673], ["O", "2i", 0.2334, 0.8043, 0.1864], ["O", "2i", 0.2913, 0.1337, 0.3067], ["O", "2i", 0.3921, 0.7966, 0.5766], ["O", "2i", 0.3987, 0.7801, 0.7998], ["O", "2i", 0.4359, 0.1023, 0.7061], ["O", "2i", 0.4419, 0.2096, 0.9215], ["O", "2i", 0.4547, 0.5452, 0.2211]]}}, "notes_on_the_results": {"notes": ["Through its 8 O, Ca1 shares a face with 1 Ca, edges with 1 Ca and 3 B, and corners with 3 Ca and 7 B. Through its 8 O, Ca2 shares a face with 1 Ca, edges with 2 Ca and 3 B, and corners with 2 Ca and 7 B. Through its 8 O, Ca3 shares edges with 3 Ca and 4 B, and corners with 1 Ca and 5 B. Through its 3 to 4 O, each B shares edges with 1 to 2 Ca, and corners with 2 to 5 Ca and 2 to 4 B (B–O–B 117 to 122°).", "The relaxed crystal is itself among the listed phases, one built by analogy with a form of Sr₃H₂B₆O₁₃.", "No moments survive from a start with parallel spins.", "The band gap is indirect, from the zone-boundary point k = (0, 0.5, −0.5) to Γ. The least direct gap lies at Γ. Here k is in the reciprocal axes of the conventional cell."]}, "run_times": {"relaxation_and_ground_state": ["The learned potential PET-MAD, first guess at the structure, which DFT may not use (48 atoms): 23 s on 4 vCPUs (AMD EPYC).", "r²SCAN single point, 2 runs (48 atoms): 18 s (24 k-points, spin-polarised) and 30 s (90 k-points) on 16 vCPUs (Intel Xeon).", "r²SCAN relaxation (48 atoms, 24 k-points, 7 steps): 19 s on 16 vCPUs (Intel Xeon).", "r²SCAN single point with band energies, 2 runs (48 atoms, 24 k-points): 23 s (bands at 30 k-points) and 60 s (bands at 114 k-points) on 16 vCPUs (Intel Xeon).", "Together these used 42 vCPU-minutes."]}}